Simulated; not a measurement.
{"formula": "BaScPd2Ga2", "space_group": "P-3m1", "property": "plasma frequency and Fermi velocity", "method": {"name": "r²SCAN", "program": "The DFT code and BoltzTraP2 26.3.1", "known_error": "In our tests on 28 metals, its plasma frequencies missed the measured ones by 13% in the median and were mostly too high, most of all in the magnets Fe and FeSn, at 1.7 and 2.6 times the measured."}, "notes": ["BoltzTraP2 interpolated the bands from 1325 irreducible k-points. The sums over the Fermi surface are at 300 K, without spin–orbit coupling. The plasma frequency is Drude's, unscreened. All electrons are taken to have one mean free path λ, which isn't calculated. Correlations that make electrons heavier are left out."], "values": {"plasma_frequency_eV": 3.72, "rms_fermi_velocity_1e5_m_per_s": 4.06, "resistivity_times_mean_free_path_1e-16_ohm_m2": 16.1, "lowest_plasma_frequency_eV": 2.25, "highest_plasma_frequency_eV": 4.27, "resistivity_times_mean_free_path_along_best_axis_1e-16_ohm_m2": 13.0, "resistivity_times_mean_free_path_along_worst_axis_1e-16_ohm_m2": 30.6}, "structure": {"cell": {"a": 4.471, "c": 7.681}, "sites": [["Ba", "1a", 0, 0, 0], ["Sc", "1b", 0, 0, 0.5], ["Pd", "2d", "1/3", "2/3", 0.3257], ["Ga", "2d", "1/3", "2/3", 0.6796]], "relaxed_in": "r²SCAN", "starting_structure": "a calculated one from the Alexandria database"}, "ground_state": {"method": "r²SCAN", "program": "dft", "energy_above_hull_meV_per_atom": 5, "magnetic_order": "none"}, "notes_on_the_results": {"notes": ["The plasma frequency is 4.27 eV in the ab plane and 2.25 along c, with a root mean square of 3.72. On their own k-mesh, these sums have 0.71 states per eV and atom at the Fermi level.", "The resistivity times λ is 13.0 × 10⁻¹⁶ Ω m² in the ab plane and 30.6 along c, with a harmonic mean of 16.1."]}, "run_times": {"this_property": ["r²SCAN single point with band energies, 2 runs (6 atoms, 375 k-points): 13 s (bands at 76 k-points) and 17 s (bands at 202 k-points) on 4 vCPUs (AMD EPYC).", "r²SCAN single point with band energies, 5 runs (6 atoms, 375 k-points): from 9 s (bands at 415 k-points) to 19 s (bands at 1,325 k-points) on 16 vCPUs (AMD EPYC), summing to 59 s.", "BoltzTraP2, band interpolation and Boltzmann transport, 4 runs (6 atoms, 5 bands): from 5 s (202 irreducible k-points) to 13 s (1,325 irreducible k-points) on 4 vCPUs (Intel Xeon), summing to 29 s.", "Together these used 20 vCPU-minutes."]}}